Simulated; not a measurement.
{"formula": "TlLa2ScO6", "space_group": "P2_1/c", "property": "orbital make-up of the electronic states", "method": {"name": "r²SCAN, with Löwdin's projections of the states", "program": "our DFT code", "known_error": "In our tests on 61 crystals, our DFT code and VASP agreed within 0.05 eV on a centre and 1 point on a share nine times in ten, but another choice of orbitals often changes a share by 10 to 60% of itself, and typically moves a centre by 0.1 eV, or by 0.3 for an early metal's d and 0.7 for a metal's p."}, "notes": ["Our DFT code projects the states on free atoms' orbitals, made orthogonal by Löwdin's method, and our own script averages over energy, so counts and shares are approximate.", "A shell's centre is the mean energy of the middle 80% of its filled states, over all its element's atoms, and its marks are the means around their 10% and 90% points. Its count includes its share of the bonds, so a formally empty shell has one too.", "What a shell has below the lowest energy that is counted, as in the 2s bands of N, O and F, is left out, so its count can be short.", "Energies are from the valence-band top, and states are counted down to −12 eV, or −17 for Tl 6s. A shell may have gaps between its marks, so its centre is a mean and needn't be a level. Weight in a distant band can pull a mark far out, and the centre too.", "The shares of the highest filled and the lowest empty state are means over any states that are degenerate with them. Those within 0.3 eV can differ, since a flatter band nearby can outweigh that state.", "The rest of the states lies in shells that aren't named, such as most elements' outer s, or in no orbital, as between the atoms. Most metals' empty p shells aren't projected on, so their neighbours' counts and shares take in part of that weight.", "The d shells of La and Sc are wide enough to take in part of the neighbours' states, so their weight in the filled states can be too high.", "The f shell of La is empty in the free atom, so its count is mixed in from other states, and its weight in the filled states depends much on the projection.", "These states are calculated without spin–orbit coupling, which would split Tl 6p.", "The remaining notes are on the crystal's structure and ground state.", "The gap in r²SCAN is typically 20 to 30% too narrow, by our tests."], "values": {"filled_shells": {"Tl 6s": {"electrons_per_atom": 0.7, "centre_eV": -5.46, "lower_mark_eV": -5.6, "upper_mark_eV": -4.4}, "Tl 6p": {"electrons_per_atom": 0.7, "centre_eV": -2.81, "lower_mark_eV": -3.4, "upper_mark_eV": -1.5}, "La 5d": {"electrons_per_atom": 1.2, "centre_eV": -2.24, "lower_mark_eV": -4.0, "upper_mark_eV": -1.0}, "La 4f": {"electrons_per_atom": 0.2, "centre_eV": -1.42, "lower_mark_eV": -3.0, "upper_mark_eV": -0.5}, "Sc 3d": {"electrons_per_atom": 1.2, "centre_eV": -2.18, "lower_mark_eV": -3.5, "upper_mark_eV": -1.0}, "O 2p": {"electrons_per_atom": 4.9, "centre_eV": -1.66, "lower_mark_eV": -3.4, "upper_mark_eV": -0.5}}, "shares_within_0.3_eV_of_the_valence_band_top_percent": {"O 2p": 90, "La 5d": 2, "La 4f": 1, "Sc 3d": 1, "the rest": 7}, "shares_within_0.3_eV_of_the_conduction_band_bottom_percent": {"Tl 6s": 40, "O 2p": 27, "Sc 3d": 15, "La 4f": 2, "La 5d": 2, "the rest": 13}, "shares_of_the_highest_filled_state_percent": {"O 2p": 92, "La 5d": 1, "the rest": 7}, "shares_of_the_lowest_empty_state_percent": {"Tl 6s": 44, "Sc 3d": 22, "O 2p": 21, "La 5d": 2, "La 4f": 1, "the rest": 9}}, "structure": {"cell": {"a": 5.742, "b": 5.98, "c": 10.079, "beta": 124.62}, "sites": [["Tl", "2a", 0, 0, 0], ["La", "4e", 0.2327, 0.0548, 0.7482], ["Sc", "2d", 0.5, 0, 0.5], ["O", "4e", 0.1467, 0.1876, 0.4423], ["O", "4e", 0.2483, 0.7077, 0.4342], ["O", "4e", 0.3783, 0.0493, 0.261]], "relaxed_in": "r²SCAN", "starting_structure": "a calculated one from the Alexandria database"}, "ground_state": {"method": "r²SCAN", "program": "our DFT code", "energy_above_hull_meV_per_atom": 26, "magnetic_order": "none"}, "run_times": {"this_property": ["Our DFT code, r²SCAN single point with density of states (20 atoms, 75 k-points, 700-point k-mesh for the density of states): 45 s on 16 vCPUs (Intel Xeon)."]}}